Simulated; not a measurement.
{"material": "perovskite SrHfO₃ with 1 Al for Hf and 1 Nb for Hf in 8 formula units, in the lowest arrangement found, stress-free", "wanted": "its permittivity, soft modes and gap, as a capacitor's dielectric", "series": ["perovskite SrMO₃ with 1 Al for M and 1 Nb for M in 8 formula units, in the lowest arrangement found, stress-free: M changes", "perovskite SrHfO₃ with 1 M for Hf and 1 Nb for Hf in 8 formula units, in the lowest arrangement found, stress-free: M changes", "perovskite SrHfO₃ with 1 Al for Hf and 1 M for Hf in 8 formula units, in the lowest arrangement found, stress-free: M changes", "perovskite SrHfO₃ with 1 Al for Hf in 8 formula units, made neutral, in the lowest arrangement found, stress-free: what makes it neutral changes", "perovskite AHfO₃ with 1 Al for Hf and 1 Nb for Hf in 8 formula units, in the lowest arrangement found, stress-free: A changes"], "method": "Plane-wave PAW DFT in VASP 6.6.1 (a patched build, r10), at 0 K and without spin, in a neutral periodic cell, Sr₈Hf₆AlNbO₂₄. It has a cutoff of 600 eV, mostly the GW potentials, a correction for Pulay stress, and 8 k-points, moved a quarter of a step off Γ. The learned potential PET-MAD relaxed all 3 distinct arrangements of the added and missing atoms. It then searched for distortions from 40 shaken starts, and PBEsol relaxed its lowest 3 minima and went on from the lowest. As the cell repeats, its added Nb and Al atoms form endless rows of sites under 4 Å apart. Each functional relaxed the atoms and the lattice itself, and went on downhill wherever a vibration at Γ was unstable, alone or with a strain, whose stiffness was taken from the learned potential. So only distortions with this cell's period were tried. Force constants are by central differences: along all 117 directions in PBEsol, and along the soft and polar ones (19 in r²SCAN+rVV10 and 19 in the LDA) in the others, with PBEsol's between the rest. Optical permittivities and Born charges are by perturbation theory, which VASP doesn't have for meta-GGAs. So each permittivity that is labelled r²SCAN+rVV10 has that functional's structure and forces, but PBEsol's optical part and Born charges on that structure. For fields of 1 MV/cm, the atoms are relaxed at fixed strain under the field's forces on their zero-field Born charges, with the symmetry that the field leaves. Gaps are on a finer mesh through Γ. A hybrid's is for the r²SCAN+rVV10 structure, as PBEsol's gap there plus the hybrid's change from it on a coarse mesh. The dielectric-dependent hybrid is PBE0 with its share of exact exchange set to 1 over PBEsol's mean optical permittivity there.", "definitions": "Permittivities are relative and at fixed strain, for one domain with classical ions at 0 K, and have no part from moving walls, hopping defects or carriers. a, b and c are the conventional axes of the ideal perovskite structure, as this cell deforms them. Where it shears them, values along a, b and c are along the three perpendicular directions that lie nearest to them. A mean is a third of the trace. A numerical range is for every force constant being 0.1 eV/Å² stiffer or softer, and a permittivity is given as over a value where a direction that carries a dipole is too flat to resolve. The permittivity between two fields is the change in electric displacement over the change in field, each applied to the relaxed cell. An axis's soft mode is the lowest transverse vibration that gives at least a tenth of the ions' permittivity along it, or else the one that gives most. Where several give about a tenth, a slight change in the forces can change which that is. A negative frequency is an imaginary one. A polar distortion is one that allows a polarisation which the ions on their ideal sites wouldn't, and may be only a dopant's off-centring. Shifts are from the nearest ideal sites, less the anions' mean shift. Their polarisation has no part from the electrons, and includes that of the atoms that move around a dopant or vacancy, which isn't ferroelectricity. Space groups hold within 0.012 Å, and coordinations are Hoppe's effective ones. A cell's framework is the bonds of the cations on Hf's sites, up to 1.3 times each one's mean length. The cell counts as its phase while it keeps most of the ideal framework's bonds, gains few others, and keeps roughly its shape, so it may be tilted, distorted, or rebuilt around a dopant.", "known_errors": ["Against measurements, where the first method is judged by marks that were set beforehand. In these checks alone, a cell with any polar distortion counts as having a 1/ε of 0, since none of the measured crystals is ferroelectric.", "1/ε of zirconates, hafnates, scandates and like perovskites at room temperature, in r²SCAN+rVV10, PBEsol and the LDA: 22 values are off by a mean 10%, 13% and 11%, or with signs −2.5%, −8% and −2.3% (mark 20%). That passes.", "1/ε between undoped oxides or their axes, in r²SCAN+rVV10, PBEsol and the LDA: 20 changes are off by 23%, 24% and 26% of their mean size (mark 50%); the sign is right in 20, 20 and 20 of 20 (mark 80%). That passes. Scored again afterwards, with each polar cell's own permittivity: 20 changes are off by 24%, 26% and 26% of their mean size; the sign is right in 20, 19 and 20 of 20.", "1/ε with doping or alloying, in rutile, perovskites and MgO, where Al in rutile has only a sign, in r²SCAN+rVV10, PBEsol and the LDA: 7 changes are off by 132%, 122% and 136% of their mean size (mark 50%); the sign is right in 8, 5 and 7 of 10 (mark 80%). That misses. Scored again afterwards, with each polar cell's own permittivity: 7 changes are off by 62%, 72% and 63% of their mean size; the sign is right in 8, 6 and 7 of 10.", "The permittivity in a field has no check against measurements for such oxides.", "Undoped oxides' soft modes at room temperature, in r²SCAN+rVV10, PBEsol and the LDA: 11 values are off by a mean 17%, 27% and 15%, or with signs −14%, −27% and −9% (mark 15%). That misses.", "Undoped oxides' lattice constants at room temperature, in r²SCAN+rVV10, PBEsol and the LDA: 12 values are off by a mean 0.2%, 0.3% and 1.2%, or with signs −0.2%, −0.3% and −1.2% (mark 0.5%). That passes.", "Undoped oxides' optical permittivity, which for the first method is PBEsol's on its structure, in r²SCAN+rVV10, PBEsol and the LDA: 7 values are off by a mean 15%, 16% and 15%, or with signs 15%, 16% and 15% (mark 10%). That misses.", "Undoped oxides' gaps, mostly optical ones, in HSE06, the dielectric-dependent hybrid, r²SCAN+rVV10, PBEsol and the LDA: 18 values are off by a mean 8%, 6%, 29%, 42% and 40%, or with signs −2.6%, 3.0%, −29%, −42% and −40% (mark 10%); 11 changes are off by 38%, 20%, 38%, 48% and 43% of their mean size (mark 50%); the sign is right in 10, 11, 10, 9 and 10 of 11 (mark 80%). That passes.", "A ferroelectric cell's permittivity is that of one frozen domain. So a dopant or strain that makes it more polar can lower it here, and yet raise it at room temperature, by bringing the Curie point nearer. No such permittivity has a check against measurements.", "A finer k-mesh moved a soft mode's force constant by up to 0.1 eV/Å² in rutile, anatase and SrTiO₃, which is about 3% of a permittivity of 100, and 30% of one of 1,000. Equivalent axes can differ by as much. Four cases were repeated whole on finer meshes, which moved their gaps by under 1%.", "In the first 63 repeats in Quantum ESPRESSO, with other potentials, PBEsol's 1/ε differed by a median 3%. Soft crystals differed more: KTaO₃'s permittivity was about 330 here and 2,500 there, and BaO's 109 and 75.", "A doped cell is one arrangement, and not an average over them. So the arrangement, and the cell's shape, can decide the sign of a change, and of a trend with the share.", "The learned potential slightly favours polar forms. Of the first 135 cells that were searched again from another seed, two ended lower, by 1 and 4 meV per formula unit. "], "static_permittivity_along_a_b_c": {"r²SCAN+rVV10": [33.6, 38.1, 35.5], "PBEsol": [39.3, 42.8, 42.6], "LDA": [36.9, 39.4, 40.5]}, "mean_static_permittivity": {"r²SCAN+rVV10": 35.7, "PBEsol": 41.6, "LDA": 38.9}, "principal_static_permittivities": {"r²SCAN+rVV10": [28.3, 30.1, 48.8], "PBEsol": [31.0, 32.2, 61.6], "LDA": [28.9, 29.4, 58.5]}, "optical_permittivity_along_a_b_c": {"PBEsol on the r²SCAN+rVV10 structure": [4.54, 4.54, 4.53], "PBEsol": [4.54, 4.54, 4.53], "LDA": [4.55, 4.55, 4.55]}, "along b (the most polarisable axis in PBEsol)": {"static_permittivity's_numerical_range": {"r²SCAN+rVV10": [36.5, 40.0], "PBEsol": [40.5, 45.8], "LDA": [37.2, 42.2]}, "permittivity_between_fields_of_±1_MV_per_cm": {"r²SCAN+rVV10": 37.9, "PBEsol": 42.8, "LDA": 39.2}, "polarisation_gained_in_each_field_uC_per_cm2": {"r²SCAN+rVV10": [3.27, 3.27], "PBEsol": [3.7, 3.7], "LDA": [3.38, 3.38]}, "energy_stored_in_each_field_J_per_cm3": {"r²SCAN+rVV10": [1.62, 1.62], "PBEsol": [1.85, 1.85], "LDA": [1.68, 1.68]}}, "soft_mode_along_a_b_c_per_cm": {"r²SCAN+rVV10": [73, 73, 73], "PBEsol": [64, 64, 64], "LDA": [63, 63, 63]}, "its_share_of_the_ions'_permittivity": {"r²SCAN+rVV10": [0.13, 0.14, 0.26], "PBEsol": [0.17, 0.18, 0.32], "LDA": [0.14, 0.16, 0.32]}, "the_cell's_lowest_and_highest_optical_vibration_per_cm": {"PBEsol": [36, 834]}, "gap_eV": {"r²SCAN+rVV10": 3.38, "PBEsol": 2.99, "LDA": 3.02, "HSE06": 4.44, "dielectric-dependent hybrid": 4.94}, "dielectric-dependent_hybrid's_share_of_exact_exchange": 0.221, "space_group": {"r²SCAN+rVV10": "P-1", "PBEsol": "P-1", "LDA": "P-1"}, "a_b_c_A": {"r²SCAN+rVV10": [4.027, 4.038, 4.028], "PBEsol": [4.024, 4.034, 4.025], "LDA": [3.989, 3.998, 3.991]}, "angles_deg": {"r²SCAN+rVV10": [90.1, 89.9, 89.9], "PBEsol": [90.1, 89.9, 89.9], "LDA": [90.1, 89.9, 89.9]}, "volume_per_formula_unit_A3": {"r²SCAN+rVV10": 65.5, "PBEsol": 65.35, "LDA": 63.66}, "mean_polar_shift_of_Hf_along_a_b_c_A": {"r²SCAN+rVV10": [0.0, 0.0, 0.0], "PBEsol": [0.0, 0.0, 0.0], "LDA": [0.0, 0.0, 0.0]}, "mean_angle_at_the_anions_that_join_octahedra_deg": {"r²SCAN+rVV10": 162.1, "PBEsol": 161.2, "LDA": 160.5}, "what_explains_them_in_r²SCAN+rVV10": {"by_element": {"Sr": {"mean_bond_A": 2.713, "shortest_bond_A": 2.492, "coordination": 9.2, "largest_shift_A": 0.16, "mean_PBEsol_born_charge_along_a_b_c_e": [2.54, 2.53, 2.54]}, "Hf": {"mean_bond_A": 2.068, "shortest_bond_A": 2.046, "coordination": 6.0, "largest_shift_A": 0.0, "mean_PBEsol_born_charge_along_a_b_c_e": [5.72, 5.75, 5.72]}, "Nb": {"mean_bond_A": 1.991, "shortest_bond_A": 1.988, "coordination": 6.0, "largest_shift_A": 0.0, "mean_PBEsol_born_charge_along_a_b_c_e": [7.21, 6.24, 7.12]}, "Al": {"mean_bond_A": 1.961, "shortest_bond_A": 1.932, "coordination": 5.9, "largest_shift_A": 0.0, "mean_PBEsol_born_charge_along_a_b_c_e": [3.57, 4.11, 3.57]}, "O": {"largest_shift_A": 0.5, "mean_PBEsol_born_charge_along_a_b_c_e": [-2.73, -2.71, -2.72]}}, "framework's_bonds": {"ideal": 48, "lost": 0, "new": 0}, "valence_edge": {"over_the_mean_potential_at_the_oxygen_cores_eV": 121.94, "elements'_shares": {"O": 0.96}}, "conduction_edge": {"over_the_mean_potential_at_the_oxygen_cores_eV": 125.32, "elements'_shares": {"Nb": 0.61, "Hf": 0.22, "O": 0.14}}}, "changes": {"from": "perovskite SrHfO₃, stress-free", "1000 over the mean static permittivity": {"r²SCAN+rVV10": -8.4, "PBEsol": -9.3, "LDA": -10.3, "methods_agree_on_the_sign": "yes"}, "the permittivity between fields of ±1 MV/cm along the most polarisable axis": {"r²SCAN+rVV10": 9.8, "PBEsol": 11.4, "LDA": 10.0, "methods_agree_on_the_sign": "yes"}, "the gap, in eV": {"r²SCAN+rVV10": -1.4, "PBEsol": -1.19, "LDA": -1.12, "HSE06": -1.42, "dielectric-dependent hybrid": -1.45, "methods_agree_on_the_sign": "yes"}}, "r²SCAN+rVV10_structure": {"cell_A": [[8.054, 0.007, 0.006], [0.007, 8.075, -0.006], [0.006, -0.006, 8.056]], "fractional_positions": {"Sr": "0.9996 0.9980 0.0008; 0.0112 0.9894 0.5133; 0.0063 0.5161 0.9909; 0.0119 0.5127 0.5072; 0.4881 0.9873 0.9928; 0.4937 0.9839 0.5091; 0.4888 0.5106 0.9867; 0.5004 0.5020 0.4992", "Hf": "0.2500 0.2500 0.2500; 0.2500 0.7500 0.2500; 0.7500 0.2500 0.2500; 0.7500 0.2500 0.7500; 0.7500 0.7500 0.2500; 0.7500 0.7500 0.7500", "Nb": "0.2500 0.2500 0.7500", "Al": "0.2500 0.7500 0.7500", "O": "0.2918 0.2532 0.9934; 0.0015 0.2908 0.2062; 0.2043 0.0007 0.2430; 0.2082 0.2468 0.5066; 0.0064 0.2423 0.7894; 0.2561 0.0031 0.7534; 0.2450 0.7446 0.9898; 0.0004 0.7015 0.2540; 0.2957 0.4993 0.2570; 0.2550 0.7554 0.5102; 0.0103 0.7538 0.7434; 0.2439 0.4969 0.7466; 0.7146 0.2014 0.9985; 0.4985 0.2092 0.2938; 0.7976 0.9997 0.2900; 0.7854 0.2986 0.5015; 0.4936 0.2577 0.7106; 0.7466 0.0005 0.7017; 0.7586 0.7956 0.9997; 0.4996 0.7985 0.2460; 0.7024 0.5003 0.2100; 0.7414 0.7044 0.5003; 0.4897 0.7462 0.7566; 0.7534 0.4995 0.7983"}}, "run_times": ["a search with the learned potential PET-MAD (40 atoms): 251 s on 16 vCPUs (AMD EPYC).", "PBEsol relaxation in VASP, 4 runs (40 atoms): 229 to 536 s each on 32 vCPUs (AMD EPYC, Intel Xeon).", "PBEsol forces on displaced atoms in VASP, 8 runs (40 atoms): 1,130 to 2,203 s each on 32 vCPUs (AMD EPYC, Intel Xeon).", "r²SCAN+rVV10 relaxation in VASP, 2 runs (40 atoms): 550 to 1,537 s each on 32 vCPUs (AMD EPYC).", "PBEsol permittivity and Born charges by perturbation theory in VASP, 2 runs (40 atoms): 956 to 1,150 s each on 32 vCPUs (AMD EPYC).", "r²SCAN+rVV10 forces on displaced atoms in VASP, 5 runs (40 atoms): 734 to 1,235 s each on 32 vCPUs (AMD EPYC).", "r²SCAN+rVV10 relaxation under constant forces in VASP (40 atoms): 1,199 s on 32 vCPUs (AMD EPYC).", "r²SCAN+rVV10 levels on a fine mesh in VASP (40 atoms): 629 s on 32 vCPUs (Intel Xeon).", "PBEsol relaxation under constant forces in VASP (40 atoms): 433 s on 32 vCPUs (AMD EPYC).", "PBEsol levels on a fine mesh in VASP, 2 runs (40 atoms): 425 to 470 s each on 32 vCPUs (AMD EPYC, Intel Xeon).", "LDA relaxation in VASP (40 atoms): 618 s on 32 vCPUs (AMD EPYC).", "LDA forces on displaced atoms in VASP, 2 runs (40 atoms): 706 to 744 s each on 32 vCPUs (Intel Xeon).", "LDA permittivity and Born charges by perturbation theory in VASP (40 atoms): 1,145 s on 32 vCPUs (AMD EPYC).", "LDA relaxation under constant forces in VASP (40 atoms): 408 s on 32 vCPUs (AMD EPYC).", "LDA levels on a fine mesh in VASP (40 atoms): 508 s on 32 vCPUs (AMD EPYC).", "HSE06 single point in VASP (40 atoms): 1,395 s on 32 vCPUs (AMD EPYC).", "dielectric-dependent hybrid single point in VASP (40 atoms): 1,964 s on 32 vCPUs (Intel Xeon)."]}